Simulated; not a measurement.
{"formula": "TaFeNiIr", "space_group": "Pmmm", "property": "relaxed structure and formation energy", "method": {"name": "r²SCAN", "program": "dft", "known_error": "On magnetic metals in our tests, it missed measured formation enthalpies by 0.08 eV per atom and volumes by 2% on average. Its competing phases and elements may have used any of our builds. Put on one zero, their energies agreed within 0.13 meV per atom in nine of ten, but about one magnetic run in fifty ended in another state."}, "notes": ["A learned potential took the relaxation's first steps, and DFT finished it. No distortion of lower symmetry was looked for, except any that an order of spins or orbitals brings, so the crystal may be unstable against one.", "The values with spin–orbit coupling rest on a further run, with no atom moved and the spins started along c. All the others leave it out.", "The hull is built from a list of measured and predicted phases of these elements, in the same method. Most of those were relaxed by a learned potential and then loosely by DFT, which in a few left the potential's cell as it was.", "In our tests the cohesive energies of 22 transition metals missed by 0.4 eV per atom on average, and a compound carries its elements' errors in proportion.", "The states at the Fermi level are averaged over about 0.1 eV.", "Our list of phases has no other structure of this formula, so none was compared.", "r²SCAN puts the magnetic metals Cr, Fe and Co too low in energy beside many of their compounds, so one that has been made can seem unstable, most of all where that element is among its competing phases. In our tests, the formation energies of CoSb, Co₂P, Zr₂Co, HfCo₂, FeGe, FeSi and Cr₃Si lay about 0.1 to 0.2 eV per atom above measured ones, but those of Pt's alloys with Cr or Fe (CrPt₃, FePt, FePt₃ and Fe₃Pt) lay about as far below.", "r²SCAN can give a metal moments that are too large, or that the real one lacks, and can choose the wrong order."], "structure": {"cell": {"a": 3.74, "b": 3.779, "c": 3.773}, "sites": [["Ta", "1a", 0, 0, 0], ["Fe", "1f", 0.5, 0.5, 0], ["Ni", "1d", 0.5, 0, 0.5], ["Ir", "1g", 0, 0.5, 0.5]], "relaxed_in": "r²SCAN", "before_relaxation": {"source": "a calculated one from the Alexandria database", "space_group": "Pmmm", "cell": {"a": 3.756, "b": 3.772, "c": 3.821}, "sites": [["Ta", "1a", 0, 0, 0], ["Fe", "1f", 0.5, 0.5, 0], ["Ni", "1d", 0.5, 0, 0.5], ["Ir", "1g", 0, 0.5, 0.5]]}}, "values": {"formation_energy_eV_per_atom": -0.373, "energy_above_hull_meV_per_atom": 40, "cohesive_energy_eV_per_atom": 6.47, "band_gap_eV": 0.0, "states_at_fermi_level_per_eV_per_atom": 0.37, "unenhanced_sommerfeld_coefficient_mJ_per_K2_per_mol_of_atoms": 0.88, "density_g_per_cm3": 15.19, "volume_Å3_per_atom": 13.33, "magnetic_order": "ferromagnetic", "kind_of_order_is_decided_in_this_method": true, "net_moment_μB_per_formula_unit": 1.85, "formation_energy_with_spin_orbit_eV_per_atom": -0.378, "band_gap_with_spin_orbit_eV": 0.0, "states_at_fermi_level_with_spin_orbit_per_eV_per_atom": 0.38, "dimensions_of_bonding": 3, "is_polar": false, "nearest_neighbours_Å": {"Fe–Ir": 2.66, "Ta–Ni": 2.66}, "neighbours": {"Ta": "4 Ni at 2.66 Å, 4 Fe at 2.66 Å and 4 Ir at 2.67 Å [cuboctahedron]", "Fe": "4 Ir at 2.66 Å, 4 Ta at 2.66 Å and 4 Ni at 2.67 Å [cuboctahedron]", "Ni": "4 Ta at 2.66 Å, 4 Ir at 2.66 Å and 4 Fe at 2.67 Å [cuboctahedron]", "Ir": "4 Fe at 2.66 Å, 4 Ni at 2.66 Å and 4 Ta at 2.67 Å [cuboctahedron]"}, "shortest_distances_of_other_pairs_Å": {"Ta–Ta": 3.74, "Fe–Fe": 3.74, "Ni–Ni": 3.74, "Ir–Ir": 3.74}, "lowest_mixture_of_other_formulas": [{"formula": "TaNi2Ir", "space_group": "Cmcm", "share_of_atoms": 0.467, "formation_energy_eV_per_atom": -0.496, "structure_is_from": "OQMD"}, {"formula": "Fe15Ni", "space_group": "Pm-3m", "share_of_atoms": 0.267, "formation_energy_eV_per_atom": -0.029, "structure_is_by_analogy": true}, {"formula": "TaIr", "space_group": "Cmcm", "share_of_atoms": 0.267, "formation_energy_eV_per_atom": -0.652, "structure_is_by_analogy": true}], "energy_above_that_mixture_meV_per_atom": 40}, "notes_on_the_results": {"notes": ["The formation energy is relative to bcc Ta, ferromagnetic bcc Fe, ferromagnetic fcc Ni and fcc Ir.", "The TaIr in the mixture lies 11 meV per atom below a measured form, which is in space group Pmma (COD 1523600)."]}, "run_times": {"relaxation_and_ground_state": ["The learned potential PET-OMat, first guess at the structure, which DFT may not use (4 atoms): 8 s on 4 vCPUs (AMD EPYC).", "r²SCAN single point, 5 runs (4 atoms, spin-polarised): from 12 s (180 k-points) to 40 s (700 k-points, light settings) on 4 vCPUs (AMD EPYC), summing to 2.6 min.", "r²SCAN relaxation, 6 runs (spin-polarised): from 10 s (4 atoms, 686 k-points, 5 steps) to 29 s (16 atoms, 196 k-points, 5 steps) on 16 vCPUs (AMD EPYC), summing to 2.0 min.", "r²SCAN single point, 15 runs (light settings): from 8 s (4 atoms, 896 k-points) to 24 s (8 atoms, 448 k-points, spin-polarised) on 4 vCPUs (AMD EPYC), summing to 4.1 min.", "r²SCAN single point, 3 runs (spin-polarised): from 14 s (8 atoms, 800 k-points) to 31 s (16 atoms, 462 k-points) on 16 vCPUs (AMD EPYC), summing to 60 s.", "r²SCAN single point with band energies (4 atoms, 4,056 k-points, bands at 618 k-points, spin-polarised): 20 s on 16 vCPUs (AMD EPYC).", "r²SCAN single point with density of states (4 atoms, 2,662 k-points, spin-polarised): 16 s on 16 vCPUs (AMD EPYC).", "r²SCAN+SOC single point with density of states (4 atoms, 2,662 k-points): 31 s on 16 vCPUs (AMD EPYC).", "Together these used 93 vCPU-minutes."]}}